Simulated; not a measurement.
{"formula": "TiNb2Pt", "space_group": "Ama2", "property": "electric field gradients and quadrupole couplings", "method": {"name": "r²SCAN", "program": "our DFT code", "known_error": "These runs use's own PAW data, which differ from the ground state's."}, "notes": ["The gradients are for atoms at rest. Vzz is the tensor's principal value of largest size. A coupling is the size of eQVzz/h, for the isotope's tabulated quadrupole moment Q (Stone, IAEA, INDC(NDS)-0833, 2021). A site's number counts its element's sites in the structure's order.", "Spin–orbit coupling is left out, which can move the gradients at and beside Pt. In our tests it moved some heavy elements' by next to nothing, and Bi's in Bi₂Se₃ by over half.", "We haven't compared a gradient at Pt with measurement, so the known error doesn't cover it."], "caution": "Some of these results are doubtful; see the notes after them.", "values": {"sites": {"Ti": {"Vzz_1e21_V_per_m2": 1.13, "asymmetry": 0.15, "isotope": "49Ti", "quadrupole_coupling_size_MHz": 6.74, "highest_NQR_line_MHz": 1.44}, "Nb1": {"Vzz_1e21_V_per_m2": 9.99, "asymmetry": 0.02, "isotope": "93Nb", "quadrupole_coupling_size_MHz": 77.3, "highest_NQR_line_MHz": 12.9}, "Nb2": {"Vzz_1e21_V_per_m2": 10.5, "asymmetry": 0.03, "isotope": "93Nb", "quadrupole_coupling_size_MHz": 81.2, "highest_NQR_line_MHz": 13.5}, "Pt": {"Vzz_1e21_V_per_m2": 2.12, "asymmetry": 0.16, "Vzz_axis": "towards a neighbouring Ti"}}}, "structure": {"cell": {"a": 5.137, "b": 7.245, "c": 7.22}, "sites": [["Ti", "4b", 0.25, 0.1242, 0], ["Nb", "4a", 0, 0, 0.3723], ["Nb", "4b", 0.25, 0.375, 0.2499], ["Pt", "4b", 0.25, 0.2538, 0.6242]], "relaxed_in": "r²SCAN", "starting_structure": "a guess, made by putting other elements into another crystal's structure, and relaxing or resizing it with learned potentials"}, "ground_state": {"method": "r²SCAN", "program": "our DFT code", "energy_above_hull_meV_per_atom": 0, "magnetic_order": "none"}, "notes_on_the_results": {"notes": ["By Löwdin's projections in our DFT code, Pt's d orbitals hold 8.76 electrons, and dxy + dx²−y² − (dxz + dyz)/2 − dz² is 0.00, with z along the axis of Vzz. These counts move charge from anions to cations, so they compare only between sites with like neighbours, and to about 0.03 electron. A positive imbalance makes Vzz more positive, but uneven p orbitals, which aren't counted, often outweigh it.", "The gradient at Pt is what is left of large parts that cancel.", "At Ti, Nb1 and Nb2, a coarser mesh of k-points may change the gradient by up to a quarter, or by 0.04 × 10²¹ V/m² where it is small.", "The remaining notes are on the crystal's structure and ground state.", "An estimate puts this formula's other structure higher. It rests on a stored DFT result in VASP's r²SCAN+D4, shifted by a fit to the scale of our DFT code's r²SCAN. Only the shift depends on a structure that a learned potential relaxed."]}, "run_times": {"this_property": ["Our DFT code, r²SCAN single point with electric field gradients (8 atoms, 2,816 k-points): 5.7 min on 4 vCPUs (Intel Xeon).", "Our DFT code, r²SCAN single point with electric field gradients on a coarser k-mesh as a check (8 atoms, 1,372 k-points): 93 s on 4 vCPUs (Intel Xeon).", "Our DFT code, r²SCAN single point (8 atoms, 640 k-points): 55 s on 4 vCPUs (AMD EPYC).", "Together these used 33 vCPU-minutes."]}}